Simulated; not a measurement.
{"formula": "SnSb", "space_group": "Fm-3m", "property": "orbital make-up of the electronic states", "method": {"name": "r²SCAN+rVV10, with Löwdin's projections of the states", "program": "our DFT code", "known_error": "In our tests on 61 crystals, our DFT code and VASP agreed within 0.05 eV on a centre and 1 point on a share nine times in ten, but another choice of orbitals often changes a share by 10 to 60% of itself, and typically moves a centre by 0.1 eV, or by 0.3 for an early metal's d and 0.7 for a metal's p."}, "notes": ["Our DFT code projects the states on free atoms' orbitals, made orthogonal by Löwdin's method, and our own script averages over energy, so counts and shares are approximate.", "A shell's centre is the mean energy of the middle 80% of its filled states, over all its element's atoms, and its marks are the means around their 10% and 90% points. Its count includes its share of the bonds, so a formally empty shell has one too.", "Energies are from the Fermi level, and states are counted down to −17 eV. A shell may have gaps between its marks, so its centre is a mean and needn't be a level. Weight in a distant band can pull a mark far out, and the centre too.", "Densities of states are of both spins, and are converged to about 5%, except beside narrow peaks and in dips. Those at the Fermi level are averaged over about 0.1 eV, so beside a steep edge they take in its tail.", "The rest of the states lies in shells that aren't named, such as most elements' outer s, or in no orbital, as between the atoms.", "These states are calculated without spin–orbit coupling, which would split Sb 5p and Sn 5p.", "The remaining notes are on the crystal's structure and ground state.", "A real form can lie above another if it is made at high pressure or temperature. DFT can also misrank two forms, as r²SCAN puts rutile above anatase, and hcp Co above bcc."], "values": {"filled_shells": {"Sn 5s": {"electrons_per_atom": 1.6, "centre_eV": -6.94, "lower_mark_eV": -10.7, "upper_mark_eV": -2.1}, "Sn 5p": {"electrons_per_atom": 2.3, "centre_eV": -3.54, "lower_mark_eV": null, "upper_mark_eV": -0.8}, "Sb 5s": {"electrons_per_atom": 1.7, "centre_eV": -9.15, "lower_mark_eV": -11.2, "upper_mark_eV": -4.1}, "Sb 5p": {"electrons_per_atom": 3.3, "centre_eV": -2.91, "lower_mark_eV": -7.2, "upper_mark_eV": -0.6}}, "states_at_the_fermi_level_per_eV_per_atom": 0.37, "mean_states_per_eV_per_atom_in_ranges_from_the_fermi_level": {"−1.5 to 0 eV": 0.55, "−0.3 to 0 eV": 0.42, "0 to 0.3 eV": 0.37, "0 to 1.5 eV": 0.37}, "shares_at_the_fermi_level_percent": {"Sb 5p": 45, "Sn 5p": 33, "Sn 5s": 15, "Sb 5s": 4, "the rest": 3}, "states_at_the_fermi_level_per_eV_per_atom_of_its_element": {"Sn 5s": 0.11, "Sn 5p": 0.24, "Sb 5s": 0.032, "Sb 5p": 0.33}}, "structure": {"cell": {"a": 6.104}, "sites": [["Sn", "4a", 0, 0, 0], ["Sb", "4b", 0.5, 0.5, 0.5]], "relaxed_in": "r²SCAN+rVV10", "starting_structure": "a calculated one from the Materials Project"}, "ground_state": {"method": "r²SCAN+rVV10", "program": "our DFT code", "energy_above_hull_meV_per_atom": 6, "magnetic_order": "none"}, "notes_on_the_results": {"notes": ["Part of Sn 5p lies far down, among the s bands, which pull its lower mark down to −9.9 eV, so that isn't given as a value.", "Within 1.5 eV of the Fermi level the density of states, per eV and atom and averaged over about 0.1 eV, is highest (0.60) at +0.60 eV. Within 1.5 eV of the Fermi level it is lowest (0.22) at +1.35 eV.", "The remaining notes are on the crystal's structure and ground state.", "The crystal lies 6 meV per atom above another structure of this formula, one built by analogy with a form of GeAs, in space group C2/m."]}, "run_times": {"this_property": ["Our DFT code, r²SCAN+rVV10 single point with density of states (2 atoms, 10×10×10 k-mesh, 19×19×19 k-mesh for the density of states): 11 s on 4 vCPUs (AMD EPYC)."]}}